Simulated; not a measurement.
{"formula": "C14H18N4O4S2", "space_group": "P-1", "property": "Bader charges", "method": {"name": "r²SCAN+rVV10, with Bader's analysis of the density", "program": "our DFT code", "known_error": "In our tests on over 100 crystals, our DFT code's and VASP's mean charges of an element differed by 0.01 e in the median, and by about 0.3 e at most, in perchlorates, where our DFT code's match a calculation with all the electrons."}, "notes": ["Sites are numbered by element in the order of the structure's list, and are given only where an element's atoms differ by 0.05 e or more.", "A Bader charge is not an oxidation state: in a salt it's usually smaller, and in an alloy it also counts how the atoms share the space.", "Our own script averages the atoms' charges, and gives any maximum of the density on a bond between two like atoms of a non-metal or metalloid to those atoms.", "The remaining notes are on the crystal's structure and ground state.", "In a crystal of molecules, the gap in r²SCAN+rVV10 was typically 35 to 45% narrower than by G₀W₀ in our tests."], "structure": {"cell": {"a": 6.162, "b": 7.798, "c": 9.449, "alpha": 80.3, "beta": 80.6, "gamma": 71.28}, "sites": [["C", "2i", 0.0211, 0.1655, 0.0214], ["C", "2i", 0.0584, 0.7681, 0.3381], ["C", "2i", 0.1873, 0.874, 0.9318], ["C", "2i", 0.2064, 0.0411, 0.9542], ["C", "2i", 0.3656, 0.5638, 0.8539], ["C", "2i", 0.3815, 0.7413, 0.8605], ["C", "2i", 0.4095, 0.8183, 0.4437], ["H", "2i", 0.0122, 0.0836, 0.6704], ["H", "2i", 0.0391, 0.2945, 0.0374], ["H", "2i", 0.0767, 0.2973, 0.6494], ["H", "2i", 0.1812, 0.7245, 0.2445], ["H", "2i", 0.1377, 0.3066, 0.2982], ["H", "2i", 0.3111, 0.9623, 0.4259], ["H", "2i", 0.3655, 0.0743, 0.918], ["H", "2i", 0.5145, 0.7722, 0.3447], ["H", "2i", 0.5161, 0.7892, 0.5312], ["O", "2i", 0.0437, 0.7842, 0.6177], ["O", "2i", 0.2657, 0.3599, 0.252], ["N", "2i", 0.3591, 0.4191, 0.8462], ["N", "2i", 0.4316, 0.2186, 0.1958], ["S", "2i", 0.208, 0.6909, 0.495]], "relaxed_in": "r²SCAN+rVV10", "starting_structure": "a measured one from the Crystallography Open Database"}, "values": {"mean_charges_e": {"C": 0.18, "H": 0.15, "O": -1.05, "N": -0.9, "S": 1.24}, "charges_of_unlike_sites_e": {"C1": -0.02, "C2": -0.2, "C3": 0.0, "C4": -0.01, "C5": 0.96, "C6": 0.76, "C7": -0.21, "H1": 0.11, "H2": 0.08, "H3": 0.06, "H4": 0.1, "H5": 0.65, "H6": 0.1, "H7": 0.1, "H8": 0.1, "H9": 0.07, "O1": -1.34, "O2": -0.77, "N1": -1.27, "N2": -0.53}, "mean_basin_volumes_Å3": {"C": 10.1, "H": 5.7, "O": 16.6, "N": 18.3, "S": 17.7}}, "ground_state": {"method": "r²SCAN+rVV10", "program": "our DFT code", "energy_above_hull_meV_per_atom": 343, "magnetic_order": "none"}, "run_times": {"this_property": ["Our DFT code, r²SCAN+rVV10 single point with Bader charges (42 atoms, 100 k-points): 26 s on 16 vCPUs (AMD EPYC)."]}}